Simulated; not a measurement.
{"formula": "Pd3Si", "space_group": "Pnma", "property": "the formation energy and the cohesive energy", "method": {"name": "the RPA on formation and cohesion, starting from the crystal as relaxed in r²SCAN", "program": "VASP 6.6.1", "as_run": ["VASP calculated the energy by the RPA, with exact exchange, on r²SCAN's orbitals, for the structure that r²SCAN relaxed, and moved no atom."], "by_quantity": ["formation energy, cohesive energy: RPA"], "in_general": "Exact exchange plus correlation in the random-phase approximation (RPA), on r²SCAN's orbitals, for the relaxed crystal, its elements and most free atoms, without vibrations. It takes metals and magnets. In our tests it missed 41 measured formation enthalpies by 0.05 eV per atom on average, and r²SCAN by 0.07. Twelve light insulators' cohesive energies were 0.1 to 0.4 eV per atom below the measurements in Goldzak et al. (2022). VASP gives the exchange and correlation energies. In a second check, our DFT code repeats them for the crystal and most elements, but no free atom. Our own scripts combine and extrapolate runs with several cutoffs, k-meshes, boxes and frozen cores.", "caveats": ["The error is judged from the changes with the k-mesh and from tests against a second program. The cohesive energy's error also has an allowance for the free atoms, which is largest, and partly a guess, for an open d shell. Both errors leave out the RPA's own error.", "The RPA's orbitals, r²SCAN's and not PBEsol's, were chosen here partly because they matched measured energies and volumes slightly better, in tests that may have included this crystal."]}, "notes": ["VASP calculated the energy by the RPA, with exact exchange, on r²SCAN's orbitals, for the structure that r²SCAN relaxed, and moved no atom.", "The exact exchange has a correction for the frozen outer core of Si, from separate runs with and without those shells in the valence.", "The error is judged from the changes with the k-mesh and from tests against a second program. The cohesive energy's error also has an allowance for the free atoms, which is largest, and partly a guess, for an open d shell. Both errors leave out the RPA's own error. Between two forms of one formula the elements cancel, which usually leaves an error of 0.01 to 0.025 eV per atom. The calculations went as far as 24 k-points for Pd₃Si, with reduced cutoffs on the finest mesh."], "structure": {"cell": {"a": 5.829, "b": 7.549, "c": 5.276}, "sites": [["Pd", "4c", 0.0055, 0.25, 0.0973], ["Pd", "8d", 0.1777, 0.0525, 0.6759], ["Si", "4c", 0.393, 0.25, 0.9692]], "relaxed_in": "r²SCAN", "starting_structure": "a calculated one from the Materials Project"}, "values": {"formation_energy_by_the_RPA_in_eV_per_atom": -0.58, "cohesive_energy_by_the_RPA_in_eV_per_atom": 4.37}, "notes_on_the_results": {"notes": ["Formation energy by the RPA: −0.58 ± 0.03 eV per atom, from fcc Pd (space group Fm-3m) and Si (space group Fd-3m), whose energies were found beforehand. Solid Pd and Si are as r²SCAN+rVV10 relaxed them.", "r²SCAN itself gives a formation energy of −0.608 eV per atom. From the RPA's forms of the elements, without the false moments that it gives metallic Pd, it would give about −0.62.", "Cohesive energy by the RPA: 4.37 ± 0.09 eV per atom, from free atoms, without zero-point motion. For comparison, it gives 3.57 for fcc Pd and 4.46 for Si, in eV per atom.", "r²SCAN itself gives a cohesive energy of 4.85 eV per atom. On the same structure as the RPA, exact exchange alone gives 1.0 eV per atom."], "on_the_method": {"uncertainty_of_the_calculation": {"formation energy": "0.03 eV per atom", "cohesive energy": "0.09 eV per atom"}}}, "run_times": {"this_calculation": ["Choice of k-meshes: 1 s on 4 vCPUs (AMD EPYC).", "VASP, r²SCAN ground state (16 atoms, 864 k-points): 41 min on 16 vCPUs (AMD EPYC).", "VASP, RPA@r²SCAN total energy with its ground state (16 atoms, 4 k-points, 460 eV cutoff, all bands, 307 eV response cutoff): 2.6 h on 32 vCPUs (AMD EPYC).", "VASP, EXX@r²SCAN energy with its ground state, 2 runs (16 atoms, 4 k-points): 2.1 to 4.0 min each on 16 vCPUs.", "VASP, RPA@r²SCAN total energy at reduced cutoffs with its ground state (16 atoms, 4 k-points, 380 eV cutoff, bands to 220 eV, 150 eV response cutoff): 15 min on 16 vCPUs (AMD EPYC).", "VASP, RPA@r²SCAN total energy at reduced cutoffs with its ground state, 2 runs (16 atoms, 380 eV cutoff, bands to 220 eV, 150 eV response cutoff): 55 min (12 k-points) and 2.0 h (24 k-points) on 32 vCPUs (Intel Xeon).", "Together these used 195 vCPU-hours."]}}